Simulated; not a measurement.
{"formula": "FePt3", "space_group": "Pm-3m", "property": "dilute substitutional solute", "of": {"solute": "Si"}, "method": {"name": "r²SCAN supercell, relaxed in a fixed cell and corrected for its strain", "program": "dft", "known_error": "In pure non-magnetic metals, plain r²SCAN missed 22 measured heats of solution by 0.13 eV on average and up to 0.5, 32 changes of volume by 0.6 Å³ and up to 3.8, with transition metals' the worst, and 18 bindings with a vacancy by 0.07 eV and up to 0.2, and all three heats at saturation were 0.3 to 0.7 eV too high; no compound was checked; no magnet was checked in this functional."}, "notes": ["One atom of Si took the place of one of Pt or Fe in an antiferromagnetic supercell of 64 atoms that repeats every 11.0 Å, and the atoms were relaxed in the fixed cell. Each of three unlike sites was calculated.", "The values leave out spin–orbit coupling.", "The remaining notes are on the crystal's structure and ground state.", "A non-collinear magnetic order, of which none was calculated, may be lower.", "r²SCAN can give a metal moments that are too large, or that the real one lacks, and can choose the wrong order."], "caution": "The crystal's structure or ground state is in some doubt; see the notes after the results.", "values": {"replaces": "Pt", "heat_of_solution_from_its_element_eV": -1.24, "chemical_potential_of_the_replaced_atom_for_that_heat_from_its_element_eV": -0.27, "heat_of_solution_at_saturation_eV": 0.61, "change_of_volume_Å3_per_solute_atom": -2.5}, "structure": {"cell": {"a": 3.884}, "sites": [["Fe", "1a", 0, 0, 0], ["Pt", "3c", 0, 0.5, 0.5]], "relaxed_in": "r²SCAN", "starting_structure": "a measured one from the Crystallography Open Database"}, "ground_state": {"method": "r²SCAN", "program": "dft", "energy_above_hull_meV_per_atom": 0, "magnetic_order": "antiferromagnetic"}, "notes_on_the_results": {"notes": ["Its heat of solution on Pt is −1.24 eV, counted from Si (space group Fd-3m), so dissolving it gives off heat. That is for the growth of the host that favours the solute most, with a chemical potential, counted from the element at 0 K, of −0.27 eV for Pt, in equilibrium with solid FePt₂ from Alexandria. The heat would be −1.13 eV on Pt and −1.02 eV on Fe, in the growth that favours each. So those differences needn't be site preferences. The Si prefers the site of Pt to that of Fe by 0.80 eV where the host is grown poorest in Pt, and the site of Pt to that of Fe by 0.03 eV where it is poorest in Fe. At saturation the heat on Pt is 0.61 eV, with chemical potentials, counted from the elements at 0 K, of −1.84 eV for Si and −0.26 eV for Pt, in equilibrium with solid FePt₅Si from our own calculations and solid FePt from the Materials Project. That heat depends on how stable solid FePt₅Si really is, for which only a predicted structure was used. The higher the heat at saturation, the less dissolves.", "With the Si on Pt, relaxing moves the nearest atoms: 8 Pt by 0.12 Å inwards; 4 Fe by 0.10 Å outwards. The Si stays on the site, and as nearest neighbours has 8 Pt at 2.62 Å and 4 Fe at 2.86 Å. By the cell's stress and the host's bulk modulus, each atom of Si would shrink the crystal by 2.5 Å³, or 17% of a mean atom's volume. The Si has next to no moment.", "On Pt the Si would change the volume by −2.2 Å³, and has 8 Pt at 2.60 to 2.64 Å and 4 Fe at 2.85 Å. On Fe it would change the volume by −0.3 Å³, and has 12 Pt at 2.73 to 2.77 Å.", "No site between the atoms was calculated. Each cell was relaxed again after the Si had been pushed 0.3 Å off its place, so that no symmetry could hold it. That gained no more than 0.02 eV. A lower form may still have been missed. Zero-point motion and the entropy of vibrations are left out.", "The remaining notes are on the crystal's structure and ground state.", "Learned potentials relaxed some other structures of this formula and put them higher, and DFT didn't calculate them, so one may still be lower.", "In its magnetic order, a distortion strains the crystal by up to 0.8%, which is averaged out in the structure that is given."]}, "run_times": {"this_property": ["Choice of a supercell: 3 s on 16 vCPUs (AMD EPYC).", "r²SCAN single point (8 atoms, 1,152 k-points, spin-polarised): 12 s on 16 vCPUs (AMD EPYC).", "r²SCAN single point, 5 runs (spin-polarised): from 12 s (8 atoms, 1,152 k-points) to 6.2 min (64 atoms, 144 k-points) on 16 vCPUs (AMD EPYC), summing to 10 min.", "r²SCAN relaxation in a fixed cell, 9 runs (64 atoms, 16 k-points, spin-polarised): from 30 s (4 steps) to 3.4 min (6 steps) on 16 vCPUs (AMD EPYC), summing to 14 min.", "Together these used 6.6 vCPU-hours.", "Its runs, timed or not, include those on the perfect crystal, but not any shared ones behind its elements' energies and its competing phases."]}}